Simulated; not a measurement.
{"formula": "KHF2", "space_group": "I4/mcm", "property": "relaxed structure and ground state", "method": {"name": "vdW-DF-cx", "program": "VASP 6.6.1", "in_general": "The crystal is relaxed with density functional theory in VASP, a plane-wave PAW code, using vdW-DF-cx, a nonlocal van der Waals functional, with spin. DFT starts from a learned potential's guess (PET-MAD or PET-OMat) where that lies near the starting structure, and from the starting structure too where the guess goes far. A few collinear magnetic orders are tried wherever a moment survives, and the relaxation keeps the starting symmetry unless such an order lowers it. All this is at 0 K, for perfectly ordered crystals, without zero-point energy, spin–orbit coupling or a Hubbard U. VASP gives the energies, forces and stresses, and our own optimiser moves the atoms and the cell, with the stress corrected for the finite cutoff."}, "structure": {"cell": {"a": 5.688, "c": 6.805}, "sites": [["K", "4a", 0, 0, 0.25], ["H", "4d", 0, 0.5, 0], ["F", "8h", 0.1429, 0.6429, 0]], "relaxed_in": "vdW-DF-cx", "starting_structure": "a measured one from the Crystallography Open Database", "before_relaxation": {"space_group": "I4/mcm", "cell": {"a": 5.67, "c": 6.81}, "sites": [["K", "4a", 0, 0, 0.25], ["H", "4d", 0, 0.5, 0], ["F", "8h", 0.1408, 0.6408, 0]]}}, "values": {"volume_Å3_per_atom": 13.76, "density_g_per_cm3": 2.36, "formation_energy_eV_per_atom": -2.336, "band_gap_eV": 7.32, "least_direct_gap_eV": 7.38, "magnetic_order": "none"}, "measured": ["Measured at an unlisted temperature: a = 5.670 Å and c = 6.810 Å (Peterson and Levy, The Journal of Chemical Physics, 1952; COD 1009029). The relaxed volume is 0.6% larger. In the measured cell, the relaxed fractional coordinates put every atom within 0.02 Å of its measured place."], "notes_on_the_results": {"notes": ["Relaxed KHF₂: space group I4/mcm, 8 atoms in the primitive cell, 13.76 Å³ per atom, 2.36 g/cm³", "Neighbours: K has 8 F at 2.77 Å [KF₈ square antiprism]. H has 2 F at 1.15 Å (180° apart). F has 1 H at 1.15 Å and 4 K at 2.77 Å. The shortest K–K distance is 3.40 Å.", "Formation energy: −2.336 eV per atom, from bcc K (space group Im-3m), H₂ molecules and F₂ molecules.", "Magnetism: no moments survive from a start with parallel spins.", "Band gap (vdW-DF-cx): 7.32 eV, indirect, from the zone-boundary point k = (0, 0, 1) to Γ. The least direct gap is 7.38 eV, at Γ. Here k is in the reciprocal axes of the conventional cell."]}, "run_times": {"this_calculation": ["VASP, vdW-DF-cx single point, 2 runs (8 atoms): 27 s (192 k-points) and 60 s (75 k-points, spin-polarised, light settings) on 16 vCPUs (AMD EPYC).", "The learned potential PET-OMat, finite-difference Hessian to precondition DFT's relaxation (8 atoms): 14 s on 4 vCPUs (AMD EPYC).", "VASP, vdW-DF-cx relaxation (8 atoms, 75 k-points, 3 steps): 69 s on 16 vCPUs (AMD EPYC).", "VASP, vdW-DF-cx single point with band energies (8 atoms, 5×5×5 k-mesh, bands at 65 k-points): 45 s on 16 vCPUs (AMD EPYC).", "Together these used 55 vCPU-minutes."]}}